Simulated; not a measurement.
{"formula": "EuNiH3", "space_group": "Pm-3m", "property": "magnetic ground state among collinear orders", "method": {"name": "r²SCAN", "program": "dft", "known_error": "On compounds whose moments are Eu's in our tests, it told rightly whether a magnet has a net moment or is an antiferromagnet in 40 of 65, gave a net moment to 25 of the 51 antiferromagnets, and gave moments to all 6 that have no magnetic order. Its competing phases and elements may have used any of our builds. Put on one zero, their energies agreed within 0.13 meV per atom in nine of ten, but about one magnetic run in fifty ended in another state."}, "notes": ["The moments are spins alone, and a site's is that within a sphere whose radius is about 0.4 of its atom's shortest bond.", "The polarisation is averaged over about 0.1 eV.", "Eu's filled 4f levels lie too high, and can add states of one spin at the Fermi level, so the polarisation may be far too large.", "r²SCAN puts Eu's filled 4f levels too high, which narrows the gap of a compound of divalent Eu or closes it, and its volume can be 5% too small.", "r²SCAN can choose the wrong magnetic order in a metal."], "caution": "Some of these results are doubtful; see the notes after them.", "values": {"magnetic_order": "ferromagnetic", "kind_of_order_is_decided_in_this_method": true, "net_moment_μB_per_formula_unit": 6.95, "magnetisation_T": 1.73, "site_moments_μB": {"Eu": 6.65}, "spin_polarisation_at_fermi_level_percent": 59, "list_of_orders": [{"order": "parallel spins", "energy_meV_per_magnetic_atom": 0}, {"order": "spins opposed in half of the Eu–Eu pairs at 3.61 Å", "energy_meV_per_magnetic_atom": 9.3}, {"order": "spins opposed in 1/3 of the Eu–Eu pairs at 3.61 Å", "energy_meV_per_magnetic_atom": 10.0}, {"order": "spins opposed in 2/3 of the Eu–Eu pairs at 3.61 Å", "energy_meV_per_magnetic_atom": 11.3}, {"order": "spins opposed in all of the Eu–Eu pairs at 3.61 Å", "energy_meV_per_magnetic_atom": 18.3}]}, "structure": {"cell": {"a": 3.606}, "sites": [["Eu", "1a", 0, 0, 0], ["Ni", "1b", 0.5, 0.5, 0.5], ["H", "3c", 0, 0.5, 0.5]], "relaxed_in": "r²SCAN", "starting_structure": "a calculated one from the Open Quantum Materials Database"}, "ground_state": {"method": "r²SCAN", "program": "dft", "energy_above_hull_meV_per_atom": 20}, "notes_on_the_results": {"notes": ["By their coarse meshes of k-points, the list's energies can be several meV off.", "This is the lowest state found from eight collinear starts. The list's distances and energies, per Eu, are from rougher runs with fewer k-points, on the structure relaxed from parallel spins. With the full k-points, and relaxed only where that promised a gain, the best other state (spins opposed in 1/3 of the pairs at 3.61 Å) lies 9.4 meV per Eu higher."]}}